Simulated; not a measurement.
{"formula": "YFeSn3", "space_group": "Cmmm", "property": "relaxed structure and formation energy", "method": {"name": "r²SCAN", "program": "dft", "known_error": "On magnetic metals in our tests, it missed measured formation enthalpies by 0.08 eV per atom and volumes by 2% on average. Its competing phases and elements may have used any of our builds. Put on one zero, their energies agreed within 0.13 meV per atom in nine of ten, but about one magnetic run in fifty ended in another state."}, "notes": ["A learned potential took the relaxation's first steps, and DFT finished it. No distortion of lower symmetry was looked for, except any that an order of spins or orbitals brings, so the crystal may be unstable against one.", "The values with spin–orbit coupling rest on a further run, with no atom moved and the spins started along c. All the others leave it out.", "The hull is built from a list of measured and predicted phases of these elements, in the same method. Most of those were relaxed by a learned potential and then loosely by DFT, which in a few left the potential's cell as it was.", "In our tests the cohesive energies of 22 transition metals missed by 0.4 eV per atom on average, and a compound carries its elements' errors in proportion.", "The states at the Fermi level are averaged over about 0.1 eV.", "A label such as Sn1 counts that element's sites, in the structure's order.", "The formation energy is relative to hcp Y (ferromagnetic in r²SCAN, unlike the real metal; the moments lower that metal by about 40 meV per Y atom), ferromagnetic bcc Fe and grey Sn.", "Our list of phases has no other structure of this formula, so none was compared.", "r²SCAN puts the magnetic metals Cr, Fe and Co too low in energy beside many of their compounds, so one that has been made can seem unstable, most of all where that element is among its competing phases. In our tests, the formation energies of CoSb, Co₂P, Zr₂Co, HfCo₂, FeGe, FeSi and Cr₃Si lay about 0.1 to 0.2 eV per atom above measured ones, but those of Pt's alloys with Cr or Fe (CrPt₃, FePt, FePt₃ and Fe₃Pt) lay about as far below. r²SCAN puts grey tin, the reference for Sn, about 0.1 eV per atom too far below white tin, the metal (against the real difference in Mehl et al., arXiv:2010.07168). So a metal's formation energy can be about 0.1 eV too high for each Sn atom, as our fit to measured intermetallics also finds, with a wide scatter. That changes its energy above the hull only where elemental Sn is a competing phase.", "r²SCAN can give a metal moments that are too large, or that the real one lacks, and can choose the wrong order."], "caution": "Some of these results are doubtful; see the notes after them.", "values": {"formation_energy_eV_per_atom": -0.215, "energy_above_hull_meV_per_atom": 169, "cohesive_energy_eV_per_atom": 3.93, "band_gap_eV": 0.0, "states_at_fermi_level_per_eV_per_atom": 0.45, "unenhanced_sommerfeld_coefficient_mJ_per_K2_per_mol_of_atoms": 1.07, "density_g_per_cm3": 6.9, "volume_Å3_per_atom": 24.1, "magnetic_order": "antiferromagnetic", "kind_of_order_is_decided_in_this_method": true, "net_moment_μB_per_formula_unit": 0.0, "formation_energy_with_spin_orbit_eV_per_atom": -0.215, "band_gap_with_spin_orbit_eV": 0.0, "states_at_fermi_level_with_spin_orbit_per_eV_per_atom": 0.45, "dimensions_of_bonding": 3, "is_polar": false, "nearest_neighbours_Å": {"Fe–Sn": 2.47, "Y–Sn": 3.35}, "neighbours": {"Y": "10 Sn at 3.35 to 3.61 Å and 4 Fe at 3.45 Å", "Fe": "5 Sn (1 at 2.47, 2 at 2.54 and 2 at 2.55 Å) and 4 Y at 3.45 Å", "Sn1": "2 Fe at 2.54 Å (123° apart), 5 Sn (1 at 2.91 and 4 at 3.16 Å) and 2 Y at 3.43 Å", "Sn2": "2 Fe at 2.55 Å (124° apart), 5 Sn (1 at 2.94 and 4 at 3.16 Å) and 2 Y at 3.41 Å", "Sn3": "1 Fe at 2.47 Å, 2 Sn at 2.85 Å and 6 Y (4 at 3.35 and 2 at 3.61 Å)"}, "lowest_mixture_of_other_formulas": [{"formula": "Y2Sn5", "space_group": "Pmmn", "share_of_atoms": 0.7, "formation_energy_eV_per_atom": -0.549, "structure_is_by_analogy": true}, {"formula": "Fe", "share_of_atoms": 0.2}, {"formula": "Sn", "share_of_atoms": 0.1}], "energy_above_that_mixture_meV_per_atom": 169}, "structure": {"cell": {"a": 4.497, "b": 24.075, "c": 4.453}, "sites": [["Y", "4i", 0, 0.1681, 0], ["Fe", "4j", 0, 0.3889, 0.5], ["Sn", "4i", 0, 0.4395, 0], ["Sn", "4j", 0, 0.061, 0.5], ["Sn", "4j", 0, 0.2863, 0.5]], "relaxed_in": "r²SCAN", "before_relaxation": {"source": "a guess, made by putting other elements into a known structure and scaling its cell", "space_group": "Cmmm", "cell": {"a": 4.47, "b": 23.725, "c": 4.439}, "sites": [["Y", "4i", 0, 0.1687, 0], ["Fe", "4j", 0, 0.3894, 0.5], ["Sn", "4i", 0, 0.4402, 0], ["Sn", "4j", 0, 0.0599, 0.5], ["Sn", "4j", 0, 0.2861, 0.5]]}}, "notes_on_the_results": {"notes": ["In its magnetic order, a distortion shifts atoms by up to 0.02 Å, which is averaged out in the structure that is given."]}, "run_times": {"relaxation_and_ground_state": ["The learned potential PET-OMat, first guess at the structure, which DFT may not use (10 atoms): 6 s on 4 vCPUs (AMD EPYC).", "r²SCAN single point, 10 runs (10 atoms): from 12 s (128 k-points, light settings) to 51 s (120 k-points, spin-polarised, light settings) on 4 vCPUs (Intel Xeon), summing to 5.5 min.", "r²SCAN single point, 17 runs (spin-polarised): from 14 s (20 atoms, 64 k-points, light settings) to 39 s (20 atoms, 98 k-points, light settings) on 16 vCPUs, summing to 7.1 min.", "r²SCAN relaxation, 3 runs (spin-polarised, 6 steps): from 20 s (10 atoms, 168 k-points) to 59 s (20 atoms, 84 k-points) on 16 vCPUs, summing to 1.7 min.", "r²SCAN single point with band energies (20 atoms, 192 k-points, bands at 155 k-points, spin-polarised): 2.9 min on 16 vCPUs (Intel Xeon).", "r²SCAN single point with density of states (20 atoms, 48 k-points, 384-point k-mesh for the density of states, spin-polarised): 1.8 min on 16 vCPUs (Intel Xeon).", "r²SCAN+SOC single point with density of states (20 atoms, 48 k-points, 384-point k-mesh for the density of states): 2.9 min on 16 vCPUs (Intel Xeon).", "Together these used 4.8 vCPU-hours."]}}